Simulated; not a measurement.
{"formula": "PrMg", "space_group": "Pm-3m", "property": "electron–phonon coupling and superconductivity", "method": {"name": "Harmonic phonons and their coupling to the electrons by linear response in r²SCAN, without spin–orbit coupling, and then the isotropic Eliashberg equations, with an assumed μ* of 0.13, the conventional value (arXiv:cond-mat/9604124), which we take at the phonons' root mean square energy", "program": "our DFT code", "known_error": "In our tests on 39 superconductors it gave 0.3 to 5.5 times the measured transition temperature, and typically 1.3 times, on 20 its λ was typically 1.5 times the value inferred from experiment, and a few metals that hardly superconduct, or don't, got transitions of up to 12 K, but no crystal in those tests has 4f moments."}, "notes": ["The mesh of phonons stands for a supercell 14 Å wide. The electrons' smearing of 0.4 eV, with which the phonons were calculated, can hide a weak charge-density wave. For the sums over the Fermi surface, the phonons and their coupling were interpolated onto a much denser mesh.", "The 4f moments of Pr, which would break the pairs and could remove any transition, are left out.", "Our own script gets the gap at 0 K, which is Δ and not 2Δ, from the isotropic transition by Mitrović's fit, the coherence length from that gap, and the penetration depth from λ and the plasma energy, as means over directions for a crystal without defects.", "The remaining notes are on the crystal's structure and ground state.", "Pr is calculated as trivalent, with its 4f electrons held in the core, so their moment and levels are left out. Its PAW file is pslibrary's, regenerated with an added f projector that was set by agreement with VASP."], "caution": "The crystal's structure or ground state is in some doubt; see the notes after the results.", "values": {"electron_phonon_coupling_lambda": 0.55, "lambda_by_the_element_that_moves": {"Pr": 0.38, "Mg": 0.17}, "three_lowest_branches_share_of_lambda_percent": 73, "most_strongly_coupled_share_of_the_zone_that_gives_half_of_lambda_percent": 39, "superconducting_temperature_without_4f_moments_K": 1.1, "superconducting_temperature_at_other_mu_star_without_4f_moments_K": {"0.10": 1.7, "0.16": 0.63}, "superconducting_temperature_anisotropic_without_4f_moments_K": 1.3, "superconducting_temperature_by_mcmillans_formula_without_4f_moments_K": 1.3, "superconducting_temperature_by_allen_and_dynes_formula_without_4f_moments_K": 1.3, "superconducting_gap_without_4f_moments_meV": 0.17, "gap_spread_without_4f_moments_percent": 42, "london_penetration_depth_without_4f_moments_nm": 70, "coherence_length_without_4f_moments_nm": 290, "sommerfeld_coefficient_with_phonon_enhancement_mJ_per_K2_per_mol_of_formula_units": 8.0, "states_of_both_spins_at_fermi_level_per_eV_per_atom": 1.1, "plasma_energy_eV": 3.5, "root_mean_square_fermi_speed_1e6_m_per_s": 0.36, "coupling_weighted_logarithmic_mean_phonon_energy_meV": 9.9, "coupling_weighted_root_mean_square_phonon_energy_meV": 14, "lambda_times_mean_square_phonon_energy_meV2": 100, "phonon_energy_below_which_half_of_lambda_lies_meV": 9.0, "highest_phonon_energy_meV": 26}, "structure": {"cell": {"a": 3.923}, "sites": [["Pr", "1a", 0, 0, 0], ["Mg", "1b", 0.5, 0.5, 0.5]], "relaxed_in": "r²SCAN", "starting_structure": "a measured one from the Crystallography Open Database"}, "ground_state": {"method": "r²SCAN", "program": "our DFT code", "energy_above_hull_meV_per_atom": 0, "magnetic_order_without_4f_moments": "none"}, "notes_on_the_results": {"notes": ["The anisotropic transition temperature is from equations that let the gap vary over the Fermi surface, and follow the density of states away from the Fermi level. At a quarter of that temperature, the middle 90% of the states at the Fermi level have gaps of 0.15 to 0.23 meV, a spread of 42% of their mean.", "With an eighth of the points on the mesh for the Fermi surface, λ comes out within 1%, and the transition within 0.1 K. The full mesh's density of states is within 3% of the converged one. The phonons' own mesh wasn't refined.", "The remaining notes are on the crystal's structure and ground state.", "Learned potentials relaxed some other structures of this formula and put them higher, and DFT didn't calculate them, so one may still be lower."]}, "run_times": {"this_property": ["Our DFT code, r²SCAN single point (2 atoms, 128 k-points): 4 s on 4 vCPUs (Intel Xeon).", "Our DFT code, r²SCAN relaxation, 2 runs (2 atoms, 2 steps): 6 s (1,458 k-points) and 8 s (3,456 k-points) on 4 vCPUs (Intel Xeon).", "Our DFT code, r²SCAN DFPT electron–phonon coupling with its ground state, Boltzmann resistivity and Eliashberg equations (2 atoms, 864 k-points, 32-point q-mesh, 23,328-point fine k- and q-mesh): 2.1 min on 16 vCPUs (Intel Xeon).", "Together these used 34 vCPU-minutes."]}}